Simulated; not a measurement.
{"formula": "BaLaCuSi3", "space_group": "Fmmm", "property": "electric field gradients and quadrupole couplings", "method": {"name": "r²SCAN", "program": "dft", "known_error": "In our tests on 74 crystals, 83 quadrupole couplings of various elements lay typically 10% from the measured ones, and within 25% four times in five, though small ones can be far off."}, "notes": ["The gradients are for atoms at rest. Vzz is the tensor's principal value of largest size. A coupling is the size of eQVzz/h, for the isotope's tabulated quadrupole moment Q (Stone, IAEA, INDC(NDS)-0833, 2021). A site's number counts its element's sites in the structure's order."], "caution": "Some of these results are doubtful; see the notes after them.", "values": {"sites": {"Ba": {"Vzz_1e21_V_per_m2": 7.38, "asymmetry": 0.43, "isotope": "137Ba", "quadrupole_coupling_size_MHz": 42.1, "highest_NQR_line_MHz": 21.7}, "La": {"Vzz_1e21_V_per_m2": 1.65, "asymmetry": 0.96, "isotope": "139La", "quadrupole_coupling_size_MHz": 8.2, "highest_NQR_line_MHz": 1.58}, "Cu": {"Vzz_1e21_V_per_m2": 6.52, "asymmetry": 0.09, "Vzz_axis": "along b", "isotope": "63Cu", "quadrupole_coupling_size_MHz": 34.7, "highest_NQR_line_MHz": 17.4}, "Si1": {"Vzz_1e21_V_per_m2": 2.2, "asymmetry": 0.55}, "Si2": {"Vzz_1e21_V_per_m2": 2.03, "asymmetry": 0.44}}}, "structure": {"cell": {"a": 8.187, "b": 9.371, "c": 14.485}, "sites": [["Ba", "8f", 0.25, 0.25, 0.25], ["La", "8h", 0, 0.2392, 0], ["Cu", "8i", 0, 0, 0.3346], ["Si", "8i", 0, 0, 0.1623], ["Si", "16n", 0.2444, 0, 0.4188]], "relaxed_in": "r²SCAN", "starting_structure": "a calculated one from the Open Quantum Materials Database"}, "ground_state": {"method": "r²SCAN", "program": "dft", "energy_above_hull_meV_per_atom": 43, "magnetic_order": "none"}, "notes_on_the_results": {"notes": ["By Löwdin's projections, Cu's d orbitals hold 9.72 electrons, and dxy + dx²−y² − (dxz + dyz)/2 − dz² is −0.05, with z along the axis of Vzz. These counts move charge from anions to cations, so they compare only between sites with like neighbours, and to about 0.03 electron. A positive imbalance makes Vzz more positive, but uneven p orbitals, which aren't counted, often outweigh it.", "At Ba, La, Si1 and Si2, a coarser mesh of k-points may change the gradient by up to a quarter, or by 0.04 × 10²¹ V/m² where it is small.", "Where the asymmetry is near 1, Vzz's sign and axis say little."]}, "run_times": {"this_property": ["r²SCAN single point with electric field gradients, 2 runs (12 atoms): 8 s (360 k-points) and 18 s (720 k-points) on 16 vCPUs (AMD EPYC).", "r²SCAN single point (12 atoms, 360 k-points): 14 s on 16 vCPUs (AMD EPYC).", "Together these used 11 vCPU-minutes."]}}